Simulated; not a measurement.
{"formula": "Mn2Fe5SiB2", "space_group": "P4/mbm", "property": "magnetic ground state among collinear orders", "method": {"name": "r²SCAN", "program": "dft", "known_error": "On metals of V to Ni other than oxides and halides in our tests, it told rightly whether a magnet has a net moment or is an antiferromagnet in 82 of 96, made strong magnets' net moments 14% too large on average, and gave moments to 13 of 22 that have no magnetic order. Its competing phases and elements may have used any of our builds. Put on one zero, their energies agreed within 0.13 meV per atom in nine of ten, but about one magnetic run in fifty ended in another state."}, "notes": ["The moments are spins alone, and a site's is that within a sphere whose radius is about 0.4 of its atom's shortest bond.", "A label such as Fe1 counts that element's sites, in the structure's order.", "The polarisation is averaged over about 0.1 eV.", "Moments that are too large can reverse the polarisation's sign, as they do in iron.", "r²SCAN puts the magnetic metals Cr, Fe and Co too low in energy beside many of their compounds, so one that has been made can seem unstable, most of all where that element is among its competing phases.", "In our tests r²SCAN made most magnetic metals' net moments too large, a few by over half. A weak moment can be several times too large, and even a large one may not be real."], "caution": "Some of these results are doubtful; see the notes after them.", "structure": {"cell": {"a": 8.446, "c": 2.836}, "sites": [["Mn", "4g", 0.1718, 0.6718, 0], ["Fe", "2c", 0, 0.5, 0.5], ["Fe", "8j", 0.0698, 0.2103, 0.5], ["Si", "2a", 0, 0, 0], ["B", "4g", 0.3767, 0.8767, 0]], "relaxed_in": "r²SCAN", "starting_structure": "a calculated one from the Alexandria database"}, "values": {"magnetic_order": "ferrimagnetic", "kind_of_order_is_decided_in_this_method": true, "net_moment_μB_per_formula_unit": 3.38, "magnetisation_T": 0.39, "site_moments_μB": {"Mn": 3.51, "Fe1": 0.57, "Fe2": -1.0}, "spin_polarisation_at_fermi_level_percent": 30, "list_of_orders": [{"order": "parallel spins on Mn with Fe2 opposed", "energy_meV_per_magnetic_atom": -117}, {"order": "spins opposed in none of the Fe2–Mn pairs at 2.62 Å and all of the Fe2–Fe2 pairs at 2.65 Å (1.7 μB on only 4/5 of the Fe)", "energy_meV_per_magnetic_atom": -47}, {"order": "spins opposed in none of the Fe1–Mn pairs at 2.49 Å, none of the Fe1–Fe2 pairs at 2.52 Å, all of the Fe2–Mn pairs at 2.62 Å and all of the Fe2–Fe2 pairs at 2.65 Å (1.7 μB on Fe)", "energy_meV_per_magnetic_atom": -35}, {"order": "spins opposed in all of the Fe1–Mn pairs at 2.49 Å, all of the Fe1–Fe2 pairs at 2.52 Å, all of the Fe2–Mn pairs at 2.62 Å and all of the Fe2–Fe2 pairs at 2.65 Å (1.5 μB on Fe)", "energy_meV_per_magnetic_atom": -27}, {"order": "parallel spins (1.7 to 2.0 μB on Fe)", "energy_meV_per_magnetic_atom": 0}]}, "ground_state": {"method": "r²SCAN", "program": "dft", "energy_above_hull_meV_per_atom": 123}, "notes_on_the_results": {"notes": ["By their coarse meshes of k-points, the list's energies can be several meV off.", "Spins are parallel out to 2.49 Å, and opposed in all of the Fe1–Fe2 pairs at 2.52 Å and in all of the Fe2–Mn pairs at 2.62 Å.", "This is the lowest state found from 35 collinear starts. The list's distances and energies, per Mn or Fe atom, are from rougher runs with fewer k-points, on one structure close to the final one. With the two compared states relaxed and with the full k-points, the best other state whose large spins aren't parallel (spins opposed in all of the Fe1–Mn pairs at 2.49 Å, none of Fe1–Fe2 at 2.52 Å, none of Fe2–Mn at 2.62 Å and all of Fe2–Fe2 at 2.65 Å) lies 32 meV per Mn or Fe atom higher. The list leaves out further states, from +24 up.", "The best other state has relaxed into a structure that differs from the ground state's by a strain of up to 1.8% and shifts of up to 0.15 Å. A start with parallel spins that is relaxed from there reaches no clearly lower form."]}}